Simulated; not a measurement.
{"formula": "Ti6IrPt", "space_group": "Pm-3", "property": "a calculation that gave no result", "of": {"calculation": "magnetocrystalline anisotropy", "settings": {"functional": "r2SCAN", "self-consistent": false}}, "method": {"name": "magnetocrystalline anisotropy, for the crystal as relaxed in r²SCAN", "program": "dft"}, "caution": "The crystal's structure or ground state is in some doubt; see the notes after the results.", "structure": {"cell": {"a": 5.018}, "sites": [["Ti", "6f", 0.2488, 0, 0.5], ["Ir", "1a", 0, 0, 0], ["Pt", "1b", 0.5, 0.5, 0.5]], "relaxed_in": "r²SCAN", "starting_structure": "a calculated one from the Open Quantum Materials Database"}, "ground_state": {"method": "r²SCAN", "program": "dft", "energy_above_hull_meV_per_atom": 0, "magnetic_order": "ferrimagnetic"}, "notes_on_the_results": {"notes": ["The anisotropy is not settled, since the spins' response to spin–orbit coupling could not be solved.", "The remaining notes are on the crystal's structure and ground state.", "DFT often gives a metal weak moments that the real one lacks, so this one's may not be real."]}, "run_times": {"this_calculation": ["r²SCAN single point with force-theorem magnetic anisotropy, stopped by an error (8 atoms, 432 k-points, spin-polarised): 40 s on 16 vCPUs (AMD EPYC)."]}}